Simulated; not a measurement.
{"formula": "NbVPd", "space_group": "P-1", "property": "Bader charges", "method": {"name": "r²SCAN, with Bader's analysis of the density", "program": "our DFT code", "known_error": "In our tests on over 100 crystals, our DFT code's and VASP's mean charges of an element differed by 0.01 e in the median, and by about 0.3 e at most, in perchlorates, where our DFT code's match a calculation with all the electrons."}, "notes": ["A Bader charge is not an oxidation state: in a salt it's usually smaller, and in an alloy it also counts how the atoms share the space.", "Our own script averages the atoms' charges, and gives any maximum of the density on a bond between two like atoms of a non-metal or metalloid to those atoms.", "Electrons between the atoms, as in an electride, count as an atom's unless the density has a maximum there."], "structure": {"cell": {"a": 2.735, "b": 5.417, "c": 6.589, "alpha": 98.16, "beta": 100.23, "gamma": 102.99}, "sites": [["Nb", "2i", 0.1748, 0.0873, 0.3223], ["V", "2i", 0.1476, 0.5821, 0.3468], ["Pd", "2i", 0.4346, 0.7358, 0.0088]], "relaxed_in": "r²SCAN", "starting_structure": "a calculated one from the Alexandria database"}, "values": {"mean_charges_e": {"Nb": 0.41, "V": 0.41, "Pd": -0.82}, "mean_basin_volumes_Å3": {"Nb": 15.8, "V": 12.6, "Pd": 17.6}}, "ground_state": {"method": "r²SCAN", "program": "our DFT code", "energy_above_hull_meV_per_atom": 79, "magnetic_order": "none"}, "run_times": {"this_property": ["Our DFT code, r²SCAN single point with Bader charges (6 atoms, 1,080 k-points): 24 s on 16 vCPUs (Intel Xeon)."]}}